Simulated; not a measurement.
{"film": "amorphous In–Ga–Mg oxide (In:Ga:Mg = 1:1:1)", "defect": "one added H", "series": "Added H atoms in amorphous In–Ga–Mg oxide (In:Ga:Mg = 1:1:1), from site to site", "method": "Plane-wave PAW DFT in our DFT code, at the one k-point (¼, ¼, ¼) and at the film's own fixed lattice. r²SCAN found the structures, with the middle of a smooth cutoff at 330 eV in the searches and then at 540 eV. HSE06, DD-PBE0 and HISS are single points at those structures, at 510 eV. DD-PBE0 has 1/ε∞ = 0.3 of exact exchange, by the film's calculated ε∞, and HISS is a double range-separated hybrid. An even number of electrons was relaxed without spin, and then tested for a lower magnetic state in r²SCAN, but in the hybrids only at saddles with a narrow gap. \"HSE06, relaxed\" is no single point, but has each structure converged again in HSE06. At each charge DFT relaxed starting structures about the site, and for a full shell that stayed there a learned potential proposed more. The lowest form at the site was taken, which needn't be the lowest in the cell. Where hops were searched, it then settled, step by step, into any lower minimum that it reaches with its electrons kept, either over less than 0.2 eV or, if that minimum is no hop away, by a way no higher than its lowest hop. Values are for the settled form unless they say otherwise. H was searched throughout one sphere, of radius 3.5 Å about an O, so its forms lie at different places. At +1 it's a hydroxyl. At −1 it was searched as H⁻ on metal, and separately as a hydroxyl beside two electrons that metals trap within 4.2 Å of the H, and a level takes the lower of those in each method unless it says otherwise. That second search mostly began by drawing two metals together as the O between them made way, or by making room for a lone pair on any Sn, Sb or Ge. It had no learned potential, hops or settling, so how fast its form arises is unknown, and charge 0 wasn't started from it. A hop moves an O or H by over 1.5 Å to another site, or changes what an H is bonded to. It keeps any trapped electrons at every minimum and saddle on its way, and in r²SCAN has a barrier back of at least 0.15 eV. Its barrier is r²SCAN's highest saddle over the start, with no zero-point energy or correction for images. Where it has several, those within 0.1 eV of that one were tested too, and some lower ones, as where its prefactor is large. Its rate adds the waiting time over any of them that lengthens the wait by a quarter or more in some method. An untested one may still be the slowest. A rate is along that one way, and counts no time in any minimum but the start. A hop's end may fall further. A single hop may be undone, so these aren't the activation energies of diffusion. Climbing-image nudged elastic bands (NEBs) ran towards the likeliest neighbouring minima. A saddle was sought at each hump, and any that converged was relaxed down both sides, until saddles, or NEBs with no hump, joined the two ends, or a few rounds had run. The lowest hops found are given, with each sort of end in turn. Rates are from harmonic transition-state theory with quantum modes and no thermal expansion, times Skodje and Truhlar's tunnelling factor for a parabolic barrier. A prefactor is one saddle's rate divided by exp(−barrier/kT), so it includes the zero-point energy, which the barrier leaves out. Every method's rate has r²SCAN's prefactor, in which any other mode within 15 cm⁻¹ of zero counts as 15. The modes are the whole cell's, at the lower cutoff. Structures and charges are r²SCAN's. A metal counts as bonded to O and to H within 2.65 and 2.45 Å for In, 2.35 and 2.2 Å for Ga and 2.65 and 2.45 Å for Mg. A bond to O is broken or made if it passes that by 0.15 Å on both sides. Coordinates are in Å from the O, the vacant site, the H or the middle of two H.", "film's_making": "The film is modelled by 6 cubic and periodic cells of 154 atoms, with no surface and no hydrogen of their own. They're fully oxidised (In at +3, Ga at +3, Mg at +2), so no cation dopes them, and they have no carriers. A learned potential cooled each from a melt, at 30 K/ps from 1,900 to 700 K, at no pressure. Its cations began mixed at random, and cells so small can't show whether they would separate. r²SCAN relaxed the cells to zero pressure, though a cube keeps a shear stress, mostly of 1 to 2 GPa, and aged them: it put a vacancy (neutral, and +2) or a proton at each O, or a hydride beside each metal atom, relaxed, undid that and relaxed again, and kept forms that were over 0.04 eV lower with no O–O or metal–metal bond. A wider search can still find lower ones. A sputtered or ALD film isn't made so, and its structure may differ.", "known_errors": "A random sample of defects was repeated, across some tens of amorphous oxides of In or Sn with various other cations. At the same structures, 55 r²SCAN barriers differed in VASP by 0.04 eV (root mean square; 5% of their mean). Against the RPA at the same structures, 227 barriers differed by 14% of their mean in r²SCAN, 8% in HSE06, 7% in DD-PBE0 and 18% in HISS (root mean squares). On average r²SCAN's were 7% lower, and HISS's 7% higher. The following tests are of the same methods in amorphous In–Ga–Zn oxides, and not in this film. At 34 sites r²SCAN's search was repeated with twice the effort and another seed. Of their 50 lowest barriers, 37 stayed within 0.05 eV. The rest moved by a median of 24%, and three several-fold, mostly as the defect began in another form. At the full cutoff and with opposite finite differences, 12 hops' r²SCAN prefactors moved by 0.08 of a decade (root mean square; 20%), but the harmonic approximation itself wasn't tested. Converged again in cells eight times as large, in r²SCAN at the lower cutoff, 61 barriers moved by 0.10 eV (root mean square; 12% of their mean), and most where the defect rearranges the film widely. Nine more had saddles whose filled level lay over r²SCAN's conduction edge or within 0.3 eV of it, and at least four of those ionised. Even with their electrons kept at the defect, the nine fell by 25% on average (17% in HSE06 at those structures), and two by over 75%. ", "lab_check": "Nothing that this method gives for defects in this film has been checked against measurements. Against six measured amorphous oxides with Sn or Mg, HSE06's gaps were on average 31% too narrow, and HISS's and DD-PBE0's 12 and 15% off (root mean squares). What follows is of the same method in oxides of In, Ga and Zn alone. We found no measurement of single hops in a film, or of H⁻'s, so only H⁺'s long-range diffusion was tested. For H⁺ in crystalline In₂O₃, HSE06's diffusivity at 450 °C was 6 times the measured one, within our bar of 30 times, but its activation energy was 44% (0.21 eV) too high, which misses our bar of 25%. In amorphous InGaZnO₄, HSE06's diffusivity (a geometric mean of eight cells) was off from four measured ones by a factor of 12 (from the logarithms' root mean square), within the bar of 30, being about 12 times too low at 100 °C and 19 times too high at 400. Its activation energy was 54% (0.44 eV) over the slope through those four, which misses the bar of 25%, and the other methods' were 46 to 68% over. The search was widened after the first comparison, in which HSE06 had a factor of 14 and 61%. The four are from one study, by way of a later paper's figure, of films rich in H whose ratio we took to be 1:1:1, and don't lie on one line: deuterium's slope up to 200 °C is 0.89 eV, and H's from 300 °C is 1.29. In crystalline ZnO, where we set no bar as measured slopes disagree, HSE06's diffusivity at 300 °C was about 85 times two measured ones, which traps may lower. Models of films' anneals and transistors' drift that were built on like calculations have missed their tests against measurements.", "cell": {"atoms": "In22 Ga22 Mg22 O88", "side_Å": 12.42, "film's_density_g/cm³": 5.2}, "site": "cell 6, site 144, an O that was chosen at random, apart from its cell's others", "charges": [{"charge": "+1", "start": {"hydrogen_is": "a hydroxyl", "hydrogen": [{"nearest_O_Å": 0.978, "next_O_Å": 2.0, "between_those_O_Å": 2.96, "nearest_O's_metals": "Mg at 2.04 Å (4 O), In at 2.19 Å (6 O), In at 2.51 Å (7 O)", "Bader_charge_e": 0.58}]}, "search": "15 relaxations at neighbouring places, 66 NEBs and 65 saddles, after pooling with another search in this cell", "hops": [{"hop": "the proton moves to another O", "saddles_on_the_way": 1, "H_moves_Å": [2.6], "film's_change": {"furthest_move": "O by 0.32 Å"}, "saddle": {"its_unstable_mode_moves_most": "H", "hydrogen": [{"nearest_O_Å": 1.244, "next_O_Å": 1.28, "between_those_O_Å": 2.46, "nearest_O's_metals": "Mg at 2.05 Å (5 O), In at 2.20 Å (6 O), In at 2.26 Å (6 O)", "Bader_charge_e": 0.59}], "atoms_within_3.5_Å_of_the_moving_H_xyz": "H 0.00 0.00 0.00; O -0.91 0.84 0.13; O 1.21 -0.36 -0.19; Mg 0.87 1.68 -0.43; O -0.63 -1.91 -1.58; Ga 1.24 -1.62 -1.57; O -1.67 -1.51 1.88; In -2.09 0.47 2.03; In -1.29 -2.71 0.22; Mg 2.84 -0.05 1.17; O 2.05 2.07 1.07; O 1.57 1.80 -2.22; In -2.71 1.63 -0.86; O 0.38 -3.07 1.48", "imaginary_wavenumber_cm⁻¹": 1246}, "end": {"hydrogen_is": "a hydroxyl", "hydrogen": [{"nearest_O_Å": 0.988, "next_O_Å": 1.88, "between_those_O_Å": 2.85, "nearest_O's_metals": "Ga at 1.96 Å (4 O), Mg at 2.00 Å (4 O), Mg at 2.14 Å (5 O)", "Bader_charge_e": 0.59}]}, "end_over_the_start_eV": {"r²SCAN": 0.06, "HSE06": 0.04, "DD-PBE0": 0.05, "HISS": 0.05, "HSE06, relaxed": 0.04}, "barrier_eV": {"r²SCAN": 0.84, "HSE06": 0.97, "DD-PBE0": 1.03, "HISS": 1.16, "HSE06, relaxed": 0.97}, "barrier's_range_across_methods": {"eV": 0.32, "percent_of_their_mean": 32}, "zero-point_change_eV": -0.19, "rates": {"100 °C": {"prefactor_THz": 28000.0, "log10_of_the_rate_per_second": {"r²SCAN": 5.1, "HSE06": 3.4, "DD-PBE0": 2.5, "HISS": 0.8, "HSE06, relaxed": 3.3}, "range_in_decades": 4.3, "H's_rate_over_D's": 7.3}, "250 °C": {"prefactor_THz": 3900.0, "log10_of_the_rate_per_second": {"r²SCAN": 7.5, "HSE06": 6.3, "DD-PBE0": 5.6, "HISS": 4.4, "HSE06, relaxed": 6.2}, "range_in_decades": 3.1, "H's_rate_over_D's": 3.5}, "400 °C": {"prefactor_THz": 1600.0, "log10_of_the_rate_per_second": {"r²SCAN": 8.9, "HSE06": 8.0, "DD-PBE0": 7.5, "HISS": 6.5, "HSE06, relaxed": 7.9}, "range_in_decades": 2.4, "H's_rate_over_D's": 2.6}}, "notes": ["Its prefactor is unusually large, as the modes are much softer at the saddle. The harmonic rate may be too high."]}, {"hop": "the proton moves to another O", "saddles_on_the_way": 2, "H_moves_Å": [2.66], "film's_change": {"furthest_move": "In by 1.19 Å", "move_over_0.5_Å": "2 In, 1 Mg, 7 O and 1 Ga", "bonds_broken": "5 In–O, 1 Ga–O and 1 Mg–O", "bonds_made": "3 In–O, 1 Ga–O and 2 Mg–O"}, "saddle": {"its_unstable_mode_moves_most": "H", "hydrogen": [{"nearest_O_Å": 1.22, "next_O_Å": 1.25, "between_those_O_Å": 2.46, "nearest_O's_metals": "Ga at 1.92 Å (5 O), Mg at 2.00 Å (4 O), Mg at 2.20 Å (5 O)", "Bader_charge_e": 0.58}], "atoms_within_3.5_Å_of_the_moving_H_xyz": "H 0.00 0.00 0.00; O -0.87 -0.32 -0.79; O 0.72 0.36 0.96; In -0.78 1.90 0.69; Ga 0.39 -1.39 -1.76; Mg -2.02 -1.22 0.58; In 1.03 -1.83 1.58; O 1.45 -2.21 -0.45; O -1.94 0.43 1.87; O 0.65 2.52 -0.88; O 1.25 0.12 -2.50; Mg 2.67 0.95 0.87; O -0.99 -2.64 1.37; O -2.11 2.22 -0.82; Mg -2.08 0.74 -2.28; Ga 1.96 1.72 -1.90", "imaginary_wavenumber_cm⁻¹": 975}, "end": {"hydrogen_is": "a hydroxyl", "hydrogen": [{"nearest_O_Å": 0.98, "next_O_Å": 2.0, "between_those_O_Å": 2.97, "nearest_O's_metals": "Ga at 1.96 Å (5 O), Mg at 2.10 Å (4 O), Mg at 2.17 Å (6 O)", "Bader_charge_e": 0.59}]}, "end_over_the_start_eV": {"r²SCAN": 0.54, "HSE06": 0.73, "DD-PBE0": 0.81, "HISS": 0.97, "HSE06, relaxed": 0.72}, "barrier_eV": {"r²SCAN": 1.0, "HSE06": 1.16, "DD-PBE0": 1.24, "HISS": 1.41, "HSE06, relaxed": 1.16}, "barrier's_range_across_methods": {"eV": 0.41, "percent_of_their_mean": 34}, "zero-point_change_eV": -0.18, "rates": {"100 °C": {"prefactor_THz": 6200.0, "log10_of_the_rate_per_second": {"r²SCAN": 2.3, "HSE06": 0.2, "DD-PBE0": -1.0, "HISS": -3.2, "HSE06, relaxed": 0.2}, "range_in_decades": 5.5, "H's_rate_over_D's": 4.9}, "250 °C": {"prefactor_THz": 1300.0, "log10_of_the_rate_per_second": {"r²SCAN": 5.5, "HSE06": 4.0, "DD-PBE0": 3.1, "HISS": 1.5, "HSE06, relaxed": 4.0}, "range_in_decades": 3.9, "H's_rate_over_D's": 3.0}, "400 °C": {"prefactor_THz": 600.0, "log10_of_the_rate_per_second": {"r²SCAN": 7.3, "HSE06": 6.1, "DD-PBE0": 5.5, "HISS": 4.2, "HSE06, relaxed": 6.1}, "range_in_decades": 3.1, "H's_rate_over_D's": 2.4}}}, {"hop": "the proton moves to another O", "saddles_on_the_way": 3, "H_moves_Å": [3.69], "film's_change": {"furthest_move": "In by 1.18 Å", "move_over_0.5_Å": "2 In, 1 Mg and 3 O", "bonds_broken": "4 In–O and 1 Mg–O", "bonds_made": "2 In–O and 2 Mg–O"}, "saddle": {"its_unstable_mode_moves_most": "H", "hydrogen": [{"nearest_O_Å": 1.102, "next_O_Å": 1.37, "between_those_O_Å": 2.45, "nearest_O's_metals": "Ga at 1.84 Å (4 O), Ga at 1.91 Å (5 O)", "Bader_charge_e": 0.61}], "atoms_within_3.5_Å_of_the_moving_H_xyz": "H 0.00 0.00 0.00; O -0.07 0.46 -1.00; O -0.04 -0.81 1.10; In -2.03 -0.51 0.82; Ga 1.07 -0.64 -1.94; Mg 1.82 -1.21 0.98; O 1.01 1.97 1.60; Ga -1.56 1.36 -1.78; O 2.54 -0.87 -0.83; O -2.93 0.31 -0.80; Mg -0.79 2.71 1.18; O -2.13 1.38 2.01; O 0.13 -2.18 -2.45; O -2.21 -2.34 -0.65; O -1.53 2.88 -0.66; Ga 1.55 0.86 2.98", "imaginary_wavenumber_cm⁻¹": 263}, "end": {"hydrogen_is": "a hydroxyl", "hydrogen": [{"nearest_O_Å": 0.978, "next_O_Å": 2.12, "between_those_O_Å": 3.02, "nearest_O's_metals": "Ga at 1.92 Å (4 O), Ga at 2.23 Å (6 O), In at 2.39 Å (6 O)", "Bader_charge_e": 0.6}]}, "end_over_the_start_eV": {"r²SCAN": 0.09, "HSE06": 0.2, "DD-PBE0": 0.26, "HISS": 0.35, "HSE06, relaxed": 0.19}, "barrier_eV": {"r²SCAN": 1.14, "HSE06": 1.13, "DD-PBE0": 1.17, "HISS": 1.23, "HSE06, relaxed": 1.12}, "barrier's_range_across_methods": {"eV": 0.11, "percent_of_their_mean": 10}, "zero-point_change_eV": -0.1, "rates": {"100 °C": {"prefactor_THz": 1300.0, "log10_of_the_rate_per_second": {"r²SCAN": -0.2, "HSE06": -0.2, "DD-PBE0": -0.7, "HISS": -1.5, "HSE06, relaxed": 0.0}, "range_in_decades": 1.5, "H's_rate_over_D's": 2.3}, "250 °C": {"prefactor_THz": 620.0, "log10_of_the_rate_per_second": {"r²SCAN": 3.8, "HSE06": 3.9, "DD-PBE0": 3.5, "HISS": 2.9, "HSE06, relaxed": 4.0}, "range_in_decades": 1.1, "H's_rate_over_D's": 1.9}, "400 °C": {"prefactor_THz": 400.0, "log10_of_the_rate_per_second": {"r²SCAN": 6.1, "HSE06": 6.1, "DD-PBE0": 5.8, "HISS": 5.4, "HSE06, relaxed": 6.2}, "range_in_decades": 0.9, "H's_rate_over_D's": 1.6}}}, {"hop": "the proton moves to another O", "saddles_on_the_way": 2, "at_the_highest": "a rearrangement on the way", "H_moves_Å": [2.79], "film's_change": {"furthest_move": "In by 1.23 Å", "move_over_0.5_Å": "2 In, 5 O, 1 Ga and 1 Mg", "bonds_broken": "5 In–O, 2 Ga–O and 1 Mg–O", "bonds_made": "3 In–O, 1 Ga–O and 3 Mg–O"}, "saddle": {"its_unstable_mode_moves_most": "In", "hydrogen": [{"nearest_O_Å": 0.977, "next_O_Å": 1.91, "between_those_O_Å": 2.8, "nearest_O's_metals": "Ga at 1.90 Å (4 O), In at 2.10 Å (5 O)", "Bader_charge_e": 0.59}], "atoms_within_3.5_Å_of_the_moving_H_xyz": "H 0.00 0.00 0.00; O -0.69 -0.63 -0.28; O 1.57 0.39 1.02; Ga 2.24 -0.53 -0.39; In -1.18 -1.47 1.58; Mg 0.75 2.16 0.93; Ga -1.88 -0.02 -1.62; O 1.62 -0.61 -2.10; O -1.12 1.97 1.51; O -0.80 1.13 -2.63; O 1.48 2.50 -0.89; O 2.42 -2.28 0.15; Ga 0.00 2.72 -2.01; O 0.39 -2.05 2.77; O -3.21 1.01 -0.91", "imaginary_wavenumber_cm⁻¹": 45}, "end": {"hydrogen_is": "a hydroxyl", "hydrogen": [{"nearest_O_Å": 0.986, "next_O_Å": 1.68, "between_those_O_Å": 2.62, "nearest_O's_metals": "Ga at 1.88 Å (4 O), In at 2.12 Å (6 O)", "Bader_charge_e": 0.61}]}, "end_over_the_start_eV": {"r²SCAN": 0.34, "HSE06": 0.45, "DD-PBE0": 0.52, "HISS": 0.62, "HSE06, relaxed": 0.46}, "barrier_eV": {"r²SCAN": 1.15, "HSE06": 1.25, "DD-PBE0": 1.31, "HISS": 1.41, "HSE06, relaxed": 1.25}, "barrier's_range_across_methods": {"eV": 0.26, "percent_of_their_mean": 20}, "zero-point_change_eV": -0.05, "rates": {"100 °C": {"prefactor_THz": 15.0, "log10_of_the_rate_per_second": {"r²SCAN": -2.3, "HSE06": -3.7, "DD-PBE0": -4.5, "HISS": -5.8, "HSE06, relaxed": -3.7}, "range_in_decades": 3.5, "H's_rate_over_D's": 1.0}, "250 °C": {"prefactor_THz": 13.0, "log10_of_the_rate_per_second": {"r²SCAN": 2.0, "HSE06": 1.1, "DD-PBE0": 0.5, "HISS": -0.5, "HSE06, relaxed": 1.1}, "range_in_decades": 2.5, "H's_rate_over_D's": 1.0}, "400 °C": {"prefactor_THz": 11.0, "log10_of_the_rate_per_second": {"r²SCAN": 4.5, "HSE06": 3.7, "DD-PBE0": 3.3, "HISS": 2.5, "HSE06, relaxed": 3.7}, "range_in_decades": 1.9, "H's_rate_over_D's": 1.0}}}]}, {"charge": "−1", "start": {"hydrogen_is": "H on metal", "hydrogen": [{"nearest_O_Å": 2.464, "its_metals": "Ga at 1.76 Å (5 O), Mg at 2.08 Å (5 O), Mg at 2.17 Å (5 O)", "Bader_charge_e": -0.63}]}, "search": "22 relaxations at neighbouring places, 11 NEBs and 19 saddles", "ionising": "It can give electrons to the conduction band, as it becomes a hydroxyl. In r²SCAN the lowest such way found has its top 1.68 eV over the start. That is only an upper bound, and has no rate, since the band lies well over its true edge at this k-point.", "hops": [{"hop": "H moves among the metals", "saddles_on_the_way": 1, "H_moves_Å": [2.66], "film's_change": {"furthest_move": "O by 0.66 Å", "move_over_0.5_Å": "2 O", "bonds_broken": "1 Ga–O", "bonds_made": "2 Ga–O"}, "saddle": {"its_unstable_mode_moves_most": "H", "hydrogen": [{"nearest_O_Å": 2.197, "its_metals": "In at 1.88 Å (4 O)", "Bader_charge_e": -0.43}], "atoms_within_3.5_Å_of_the_moving_H_xyz": "H 0.00 0.00 0.00; In -1.84 0.02 -0.38; O 0.09 -0.79 2.05; Ga -0.04 1.28 1.81; O -0.41 2.22 0.22; O -1.41 -1.99 -0.21; O -0.80 0.04 -2.39; Ga 0.11 -2.49 0.86; O 1.81 1.29 2.04; Mg 1.09 0.56 -2.76; Mg 2.08 -0.79 2.06; Ga 1.02 2.77 -0.80; O 2.21 1.54 -1.46; In -0.58 -2.26 -2.12; O -2.78 1.43 0.94; O 1.80 -1.23 -2.56", "imaginary_wavenumber_cm⁻¹": 165}, "end": {"hydrogen_is": "H on metal", "hydrogen": [{"nearest_O_Å": 2.063, "its_metals": "Ga at 1.63 Å (4 O), In at 1.82 Å (5 O)", "Bader_charge_e": -0.42}]}, "end_over_the_start_eV": {"r²SCAN": 1.09, "HSE06": 1.11, "DD-PBE0": 1.13, "HISS": 1.19, "HSE06, relaxed": 1.11}, "barrier_eV": {"r²SCAN": 1.46, "HSE06": 1.48, "DD-PBE0": 1.53, "HISS": 1.65, "HSE06, relaxed": 1.48}, "barrier's_range_across_methods": {"eV": 0.19, "percent_of_their_mean": 13}, "zero-point_change_eV": -0.06, "rates": {"100 °C": {"prefactor_THz": 46.0, "log10_of_the_rate_per_second": {"r²SCAN": -6.0, "HSE06": -6.4, "DD-PBE0": -6.9, "HISS": -8.7, "HSE06, relaxed": -6.4}, "range_in_decades": 2.6, "H's_rate_over_D's": 1.3}, "250 °C": {"prefactor_THz": 35.0, "log10_of_the_rate_per_second": {"r²SCAN": -0.5, "HSE06": -0.7, "DD-PBE0": -1.2, "HISS": -2.4, "HSE06, relaxed": -0.7}, "range_in_decades": 1.9, "H's_rate_over_D's": 1.2}, "400 °C": {"prefactor_THz": 31.0, "log10_of_the_rate_per_second": {"r²SCAN": 2.6, "HSE06": 2.4, "DD-PBE0": 2.1, "HISS": 1.1, "HSE06, relaxed": 2.4}, "range_in_decades": 1.5, "H's_rate_over_D's": 1.1}}}, {"hop": "H moves among the metals", "saddles_on_the_way": 1, "H_moves_Å": [3.85], "film's_change": {"furthest_move": "O by 0.43 Å"}, "saddle": {"its_unstable_mode_moves_most": "H", "hydrogen": [{"nearest_O_Å": 2.086, "its_metals": "In at 1.76 Å (4 O), Mg at 1.88 Å (5 O)", "Bader_charge_e": -0.5}], "atoms_within_3.5_Å_of_the_moving_H_xyz": "H 0.00 0.00 0.00; In 1.32 -0.14 1.16; Mg 0.24 -1.28 -1.35; O -1.77 -0.66 -0.88; Ga -2.02 0.09 0.87; O 2.00 0.13 -0.95; O -0.69 0.30 2.13; Mg 1.21 1.93 -1.01; O 1.38 2.07 1.11; O -0.32 1.69 -2.27; O 1.64 -2.48 -0.42; Mg -0.26 2.28 2.18; O -0.96 -2.77 1.63; O 0.33 -0.96 -3.27; O -0.76 -3.15 -1.29", "imaginary_wavenumber_cm⁻¹": 121}, "end": {"hydrogen_is": "H on metal", "hydrogen": [{"nearest_O_Å": 2.272, "its_metals": "In at 1.79 Å (4 O), Mg at 1.94 Å (5 O), Mg at 2.24 Å (5 O)", "Bader_charge_e": -0.54}]}, "end_over_the_start_eV": {"r²SCAN": 0.68, "HSE06": 0.67, "DD-PBE0": 0.69, "HISS": 0.72, "HSE06, relaxed": 0.66}, "barrier_eV": {"r²SCAN": 1.6, "HSE06": 1.52, "DD-PBE0": 1.51, "HISS": 1.52, "HSE06, relaxed": 1.51}, "barrier's_range_across_methods": {"eV": 0.1, "percent_of_their_mean": 6}, "zero-point_change_eV": 0.03, "rates": {"100 °C": {"prefactor_THz": 2.5, "log10_of_the_rate_per_second": {"r²SCAN": -9.3, "HSE06": -8.1, "DD-PBE0": -8.0, "HISS": -8.1, "HSE06, relaxed": -8.0}, "range_in_decades": 1.3, "H's_rate_over_D's": 0.9}, "250 °C": {"prefactor_THz": 3.4, "log10_of_the_rate_per_second": {"r²SCAN": -2.9, "HSE06": -2.1, "DD-PBE0": -2.0, "HISS": -2.1, "HSE06, relaxed": -2.0}, "range_in_decades": 0.9, "H's_rate_over_D's": 1.0}, "400 °C": {"prefactor_THz": 4.0, "log10_of_the_rate_per_second": {"r²SCAN": 0.6, "HSE06": 1.3, "DD-PBE0": 1.3, "HISS": 1.3, "HSE06, relaxed": 1.3}, "range_in_decades": 0.7, "H's_rate_over_D's": 1.0}}}]}], "note_on_the_runs": "A run of rough relaxations has up to four, with the time of all and the steps of the longest.", "run_times": ["rough r²SCAN relaxations of a search, in our DFT code, 11 runs (155 atoms): 126 to 1,208 s each on 4 vCPUs (AMD EPYC, Intel Xeon).", "rough r²SCAN bands, with their saddles and descents, in our DFT code, 77 runs (155 atoms): 123 to 8,314 s each on 4 vCPUs (AMD EPYC, Intel Xeon).", "r²SCAN saddle search and single point, in our DFT code, 8 runs (155 atoms): 170 to 483 s each on 8 vCPUs (AMD EPYC, Intel Xeon).", "a rough r²SCAN saddle and its descents, in our DFT code (155 atoms): 596 s on 4 vCPUs (Intel Xeon).", "single points in HSE06, DD-PBE0, HISS, with the search for lower states, in our DFT code, 11 runs (155 atoms): 39 to 66 s each on one H100.", "HSE06 saddle search and single point, in our DFT code, 5 runs (155 atoms): 28 to 37 s each on one H100.", "r²SCAN relaxation and single point, in our DFT code, 6 runs (155 atoms): 125 to 508 s each on 8 vCPUs (AMD EPYC, Intel Xeon).", "HSE06 relaxation and single point, in our DFT code, 5 runs (155 atoms): 21 to 35 s each on one H100.", "the whole cell's rough r²SCAN force constants, by finite differences, in our DFT code, 2 runs (155 atoms): 2,506 to 2,687 s each on 16 vCPUs (AMD EPYC).", "the whole cell's rough r²SCAN force constants, by finite differences, in our DFT code, 7 runs (155 atoms): 169 to 216 s each on one H100.", "HSE06 saddle search and single point, in our DFT code (155 atoms): 745 s on 16 vCPUs (AMD EPYC).", "single points in HSE06, DD-PBE0, HISS, with the search for lower states, in our DFT code (155 atoms): 630 s on 16 vCPUs (AMD EPYC).", "HSE06 relaxation and single point, in our DFT code (155 atoms): 304 s on 16 vCPUs (AMD EPYC).", "single points in r²SCAN, HSE06, DD-PBE0, HISS, with the search for lower states, in our DFT code, 2 runs (155 atoms): 41 to 47 s each on one H100."]}